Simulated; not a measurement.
{"formula": "Nb2O2F3", "space_group": "C2/c", "property": "electronic permittivity and Born charges", "method": {"name": "HSE06 perturbation theory, with the ions held, on the structure from r²SCAN, in its magnetic order", "program": "dft", "known_error": "In our tests of HSE06 on 15 magnetic insulators, beside four in which it gave no value or didn't finish, the electronic permittivity was typically 6% from the measured one, and no crystal's mean error was much over 10%, except in two compounds of Eu, whose values were 20 and 51% too high, but no tested crystal had a moment on a 4d or 5d metal."}, "notes": ["The indices and the reflectance, at normal incidence, hold well below the gap and above the vibrations, and the polarisability is by Clausius and Mossotti's relation. A single permittivity is a mean over directions, and the single index and the reflectance follow from the mean electronic permittivity. The principal indices are listed lowest first, and the birefringence is their spread.", "Tensors have x along a and y in the plane of a and b, and a Born tensor is that of the atom at its site's listed position, with a row for each direction of the field. An element's sites are numbered in the structure's order.", "The structure's stability wasn't tested in HSE06.", "The remaining notes are on the crystal's structure and ground state.", "r²SCAN can choose the wrong magnetic order, or give one to a crystal that really has none."], "caution": "Some of these results are doubtful; see the notes after them.", "structure": {"cell": {"a": 12.983, "b": 5.188, "c": 5.721, "beta": 110.3}, "sites": [["Nb", "8f", 0.1599, 0.2453, 0.3134], ["O", "8f", 0.2008, 0.0409, 0.6402], ["F", "4e", 0, 0.1087, 0.25], ["F", "8f", 0.103, 0.4501, 0.9707]], "relaxed_in": "r²SCAN", "starting_structure": "a measured one from the Crystallography Open Database"}, "values": {"electronic_permittivity": 5.54, "refractive_index": 2.35, "principal_refractive_indices": [1.997, 2.385, 2.637], "birefringence": 0.64, "reflectance_below_the_gap": 0.163, "electronic_polarisability_Å3_per_formula_unit": 13.0, "electronic_permittivity_tensor": [[4.01, 0, -0.26], [0, 5.69, 0], [-0.26, 0, 6.93]], "born_charges_e": [{"site": "Nb", "mean": 4.67, "tensor": [[3.8, -0.19, -0.75], [-0.7, 5.6, 0.57], [-1.63, 1.57, 4.61]]}, {"site": "O", "mean": -2.48, "tensor": [[-1.17, -0.86, 0.8], [-1.8, -3.68, 1.54], [2.16, 2.77, -2.6]]}, {"site": "F1", "mean": -1.62, "tensor": [[-3.35, 0, -0.52], [0, -0.75, 0], [-1.52, 0, -0.75]]}, {"site": "F2", "mean": -1.38, "tensor": [[-0.95, -0.38, 0.21], [-0.23, -1.55, 0.72], [0.23, 0.75, -1.63]]}]}, "ground_state": {"method": "r²SCAN", "program": "dft", "energy_above_hull_meV_per_atom": 0, "magnetic_order": "antiferromagnetic", "kind_of_order_is_decided_in_this_method": false}, "notes_on_the_results": {"notes": ["Where the gap without exact exchange is narrow or closed, as it is here, HSE06's electronic permittivity can be far off.", "The remaining notes are on the crystal's structure and ground state.", "The magnetic order is undecided, since the lowest states are too close to rank with confidence.", "The gap depends on the order: in r²SCAN and on the same k-points, another state, with a net moment of 1.0 μB per formula unit, has a gap that is 0.07 eV narrower.", "In r²SCAN, a gap as narrow as this crystal's is often half the real one, or less."]}, "run_times": {"this_property": ["HSE06 single point (28 atoms, 24 k-points, spin-polarised): 58 s on 16 vCPUs (AMD EPYC).", "HSE06 DFPT permittivity and Born charges with their ground state (28 atoms, 24 k-points, spin-polarised): 59 min on 32 vCPUs (AMD EPYC).", "Together these used 32 vCPU-hours."]}}